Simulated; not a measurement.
{"formula": "TiCoSi", "space_group": "Pnma", "property": "dilute substitutional solute", "of": {"solute": "Cr"}, "method": {"name": "r²SCAN supercell, relaxed in a fixed cell and corrected for its strain", "program": "dft", "known_error": "In pure non-magnetic metals, plain r²SCAN missed 22 measured heats of solution by 0.13 eV on average and up to 0.5, 32 changes of volume by 0.6 Å³ and up to 3.8, with transition metals' the worst, and 18 bindings with a vacancy by 0.07 eV and up to 0.2, and all three heats at saturation were 0.3 to 0.7 eV too high; no compound was checked; no magnet was checked in this functional."}, "notes": ["One atom of Cr took the place of one of Ti or Co or Si in a ferromagnetic supercell of 72 atoms that repeats every 9.9 Å, and the atoms were relaxed in the fixed cell. Each of three unlike sites was calculated.", "The remaining notes are on the crystal's structure and ground state.", "r²SCAN can give a metal moments that are too large, or that the real one lacks, and can choose the wrong order."], "caution": "The crystal's structure or ground state is in some doubt; see the notes after the results.", "values": {"replaces": "Ti", "heat_of_solution_from_its_element_eV": -0.09, "chemical_potential_of_the_replaced_atom_for_that_heat_from_its_element_eV": -1.33, "heat_of_solution_at_saturation_eV": 0.1, "change_of_volume_Å3_per_solute_atom": -2.4, "solute_moment_μB": -2.8}, "structure": {"cell": {"a": 6.064, "b": 3.732, "c": 6.822}, "sites": [["Ti", "4c", 0.0109, 0.25, 0.1922], ["Co", "4c", 0.1498, 0.25, 0.5626], ["Si", "4c", 0.276, 0.25, 0.8856]], "relaxed_in": "r²SCAN", "starting_structure": "a calculated one from the Materials Project"}, "ground_state": {"method": "r²SCAN", "program": "dft", "energy_above_hull_meV_per_atom": 0, "magnetic_order": "ferromagnetic"}, "notes_on_the_results": {"notes": ["Its heat of solution on Ti is −0.09 eV, counted from antiferromagnetic bcc Cr (space group Im-3m), so dissolving it gives off heat. That is for the growth of the host that favours the solute most, with a chemical potential, counted from the element at 0 K, of −1.33 eV for Ti, in equilibrium with solid CoSi from the Materials Project. The heat would be 0.42 eV on Co and 2.08 eV on Si, in the growth that favours each. So those differences needn't be site preferences. The Cr prefers the site of Ti to that of Co by 0.75 eV where the host is grown poorest in Ti, the site of Ti to that of Co by 0.18 eV where it is poorest in Co, and the site of Co to that of Ti by 0.12 eV where it is poorest in Si. At saturation the heat on Ti is 0.10 eV, with chemical potentials, counted from the elements at 0 K, of 0.00 eV for Cr and −1.14 eV for Ti, in equilibrium with solid CrCoSi from the Materials Project. The higher the heat at saturation, the less dissolves. r²SCAN puts the magnetic metal Cr too low in energy beside many of its compounds, so a heat that is counted from it may be some tenths of an eV too high, above all where the solute loses its moment.", "With the Cr on Ti, relaxing moves the nearest atoms: 5 Si by 0.03 Å inwards on average; 6 Co by 0.01 Å inwards on average. The Cr ends 0.08 Å off the site, and as nearest neighbours has 5 Si at 2.55 to 2.62 Å and 6 Co at 2.69 to 2.87 Å. By the cell's stress and the host's bulk modulus, each atom of Cr would shrink the crystal by 2.4 Å³, or 18% of a mean atom's volume. The Cr has a moment of 2.78 μB, against the host's. It changes the crystal's net moment by −3.18 μB.", "On Co the Cr would change the volume by +3.7 Å³, has a moment of 1.88 μB against the host's, and has 4 Si at 2.34 to 2.41 Å, 4 Ti at 2.72 Å and 2 Co at 2.79 Å. On Si it would change the volume by +1.9 Å³, has a moment of 1.86 μB along the host's, and has 4 Co at 2.29 to 2.35 Å and 5 Ti at 2.56 to 2.67 Å.", "No site between the atoms was calculated. Each cell was relaxed again after the Cr had been pushed 0.3 Å off its place, so that no symmetry could hold it. That gained no more than 0.02 eV. A lower form may still have been missed. Zero-point motion and the entropy of vibrations are left out.", "The remaining notes are on the crystal's structure and ground state.", "Learned potentials relaxed some other structures of this formula and put them higher, and DFT didn't calculate them, so one may still be lower."]}, "run_times": {"this_property": ["Choice of a supercell: 3 s on 16 vCPUs (AMD EPYC).", "r²SCAN single point (12 atoms, 960 k-points, spin-polarised): 2.3 min on 4 vCPUs (AMD EPYC).", "r²SCAN single point, 11 runs (spin-polarised): from 45 s (12 atoms, 960 k-points) to 15 min (72 atoms, 160 k-points) on 16 vCPUs (AMD EPYC), summing to 51 min.", "r²SCAN relaxation in a fixed cell, 9 runs (72 atoms, 18 k-points, spin-polarised): from 2.3 min (4 steps) to 7.0 min (5 steps) on 16 vCPUs (AMD EPYC), summing to 32 min.", "Together these used 22 vCPU-hours.", "Its runs, timed or not, include those on the perfect crystal, but not any shared ones behind its elements' energies and its competing phases."]}}